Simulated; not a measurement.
{"formula": "Cs2Ni2RhS4", "space_group": "Fmmm", "property": "Bader charges", "method": {"name": "r²SCAN+rVV10, with Bader's analysis of the density", "program": "our DFT code", "known_error": "In our tests on over 100 crystals, our DFT code's and VASP's mean charges of an element differed by 0.01 e in the median, and by about 0.3 e at most, in perchlorates, where our DFT code's match a calculation with all the electrons."}, "notes": ["A Bader charge is not an oxidation state: in a salt it's usually smaller, and in an alloy it also counts how the atoms share the space.", "Our own script averages the atoms' charges, and gives any maximum of the density on a bond between two like atoms of a non-metal or metalloid to those atoms.", "Electrons between the atoms, as in an electride, count as an atom's unless the density has a maximum there.", "The remaining notes are on the crystal's structure and ground state.", "r²SCAN+rVV10 can give a metal moments that are too large, or that the real one lacks, and can choose the wrong order."], "caution": "The crystal's structure or ground state is in some doubt; see the notes after the results.", "values": {"mean_charges_e": {"Cs": 0.79, "Ni": 0.51, "Rh": 0.29, "S": -0.72}, "mean_basin_volumes_Å3": {"Cs": 34.4, "Ni": 13.2, "Rh": 19.4, "S": 25.4}}, "structure": {"cell": {"a": 5.903, "b": 10.196, "c": 14.353}, "sites": [["Cs", "8i", 0, 0, 0.3348], ["Ni", "8e", 0.25, 0.25, 0], ["Rh", "4a", 0, 0, 0], ["S", "16m", 0, 0.1774, 0.1022]], "relaxed_in": "r²SCAN+rVV10", "starting_structure": "a calculated one, made by putting other elements into a structure from the Materials Project or the Crystallography Open Database and relaxing it with the learned potential PET-OMat"}, "ground_state": {"method": "r²SCAN+rVV10", "program": "our DFT code", "energy_above_hull_meV_per_atom": 28, "magnetic_order": "ferromagnetic", "kind_of_order_is_decided_in_this_method": false}, "notes_on_the_results": {"notes": ["The remaining notes are on the crystal's structure and ground state.", "The magnetic order is undecided, since the lowest states are too close to rank with confidence.", "The ground state leaves out spin–orbit coupling, which is strong on Rh, and can change or remove the moments, and with them the order and any gap."]}, "run_times": {"this_property": ["Our DFT code, r²SCAN+rVV10 single point with Bader charges (9 atoms, 504 k-points, spin-polarised): 24 s on 16 vCPUs (AMD EPYC)."]}}